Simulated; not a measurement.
{"formula": "Sr3AuZn", "space_group": "Pmmn", "property": "optical response and colour of a metal", "method": {"name": "r²SCAN", "program": "dft", "known_error": "In our tests on 21 metals, its reflectance near 633 nm missed the measured one by 4 percentage points in the median, but by 19 to 28 in copper, TiN and AuAl₂, and in an earlier test by 38 in VN."}, "notes": ["The spectrum is that of independent particles, without local fields or spin–orbit coupling. The free electrons' damping isn't calculated, but taken as 0.1 eV. The transitions between bands are smeared by 0.1 eV, and their lifetimes, which would smooth peaks and dips, are left out.", "A reflectance is a flat surface's at normal incidence, and the colour is that of its mirror reflection in daylight. They and ε are means over polarisations. The film is free-standing and has that mean ε, and the sunlight is AM1.5G. The sphere is far smaller than the wavelength, and a value for a range is a mean over photon energy. The dip is the lowest clear local minimum from 390 to 750 nm, and its place is only rough.", "r²SCAN puts the filled d bands of Au too high, so any transitions from them begin too low, in a true metal by some tenths of an eV.", "The lowest plasmon is taken as the first energy at which ε₁ rises through zero with an ε₂ under 2, or under 5 if that zero is sharp. The strongest peak of energy loss can lie far higher. Over 8 eV ε₁ often grazes zero, so the plasmon can be many eV wide, and another zero could have counted. Its energy hasn't been tested against measurement."], "structure": {"origin_choice": 2, "cell": {"a": 4.385, "b": 11.245, "c": 7.35}, "sites": [["Sr", "2a", 0.25, 0.25, 0.2168], ["Sr", "4e", 0.25, 0.0628, 0.7413], ["Au", "2b", 0.25, 0.75, 0.1019], ["Zn", "2b", 0.25, 0.75, 0.4567]], "relaxed_in": "r²SCAN", "starting_structure": "a calculated one from the Alexandria database"}, "values": {"unscreened_plasma_energy_of_free_electrons_eV": 3.02, "least_unscreened_plasma_energy_over_polarisations_eV": 2.69, "polarisation_of_plasmon_and_onset": "along c", "lowest_plasmon_eV": 8.1, "interband_onset_eV": null, "reflectance_percent": {"450 nm": 43, "550 nm": 63, "633 nm": 70, "650 nm": 71}, "permittivity_at_633_nm": {"ε1": -7.9, "ε2": 5.6}, "dip_in_reflectance": {"wavelength_nm": 390, "reflectance_percent": 34}, "interband_ε2": {"0.5 eV": 78, "0.75 eV": 44, "1 eV": 32, "1.25 eV": 17, "1.5 eV": 11, "2 eV": 5.2, "3 eV": 3.6, "5 eV": 2.9}, "plasmonic_quality_−ε1/ε2_at_633_nm": 1.4, "colour_CIELAB": {"L*": 83, "a*": 0, "b*": 18, "C*": 18}, "sunlight_absorbed_by_an_opaque_piece_percent": 33, "daylight_through_a_10_nm_film_percent": 59, "width_of_hyperbolic_range_eV": 0.0, "absorption_of_a_small_sphere_in_water_um2_per_um3": {"400 to 700 nm": 54, "700 to 1350 nm": 5.8}, "mean_interband_ε2_from_800_to_2500_nm": 32}, "ground_state": {"method": "r²SCAN", "program": "dft", "energy_above_hull_meV_per_atom": 57, "magnetic_order": "none"}, "notes_on_the_results": {"notes": ["The free electrons' plasma energy is 3.02 eV (3.1 along a, 2.7 along b and 3.2 along c). The plasmon is given for light polarised along c, where the crystal conducts best. That polarisation's ε₁ first rises through zero at 5.43 eV, but with an ε₂ of 2.2 that is too damped to count as a plasmon. With such a loss a zero counts only if its width is under a fifth of its energy, and this one's width is 2.94 eV. The lowest zero that is sharp, or has little loss, is the plasmon at 8.10 eV. By axis, the lowest plasmons are: 4.06 eV along a, 6.14 eV (a zero at 4.06 eV is too damped) along b and none under 8 eV (a zero at 5.43 eV is too damped) along c.", "Up to 8 eV, the mean ε₂ of the transitions between bands has a local peak of 2.9 at 4.9 eV. For light polarised along c, the ε₂ of the transitions between bands is already over 1 at 0.3 eV, the lowest energy that is looked at, so no onset is given. A clear window, in which it stays under 1 just above the plasmon, is looked for only where the plasmon lies under 5 eV.", "At 633 nm, depending on the polarisation, it reflects 67% along a, 70% along b and 75% along c, a contrast of 8 points.", "Between 0.5 and 5 eV, a small sphere of it in water absorbs with its most prominent peak at 3.60 eV, where its cross-section for each volume is 81 μm² per μm³ and ε is −1.4 + 2.5i for the polarisation that absorbs most. The sphere's plasmon needs ε₁ near −3.5 and a small ε₂.", "From 4.07 eV to 5.42 eV, ε₁ is negative for one polarisation and positive for another, and that is the widest of several such stretches. But to count as hyperbolic it has to be larger in size than ε₂ in both, and no such range is 0.05 eV wide. Within that stretch it comes nearest at 4.29 eV, where ε is 0.77 + 1.9i along a, 0.65 + 2.3i along b and −1.1 + 2.7i along c."]}, "run_times": {"this_property": ["r²SCAN single point with independent-particle optics (10 atoms, 168 k-points, 84-point k-mesh for the optics, 188 bands, k·p interpolation between the k-points): 1.8 min on 4 vCPUs (AMD EPYC)."]}}